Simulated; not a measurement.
{"formula": "AgCuHgSiS4", "space_group": "I-4", "property": "Seebeck coefficient against doping and temperature", "of": {"carriers": "holes"}, "method": {"name": "Boltzmann equation at a constant relaxation time, on r²SCAN's bands with spin–orbit coupling", "program": "The DFT code and BoltzTraP2 26.3.1", "known_error": "In our tests on 18 doped crystals with gaps under 1 eV in r²SCAN, it missed 76 measured coefficients by 24 μV/K in the median, and nine in ten by under 100."}, "notes": ["BoltzTraP2 interpolated the bands from 240 k-points that symmetry leaves distinct, and misses further points near the edges by about 1 meV.", "Each mass is that of one parabolic band with as many holes and the same conductivity or Seebeck coefficient. Those are of the holes alone, and count the undoped crystal's own among them.", "The values without an axis are for grains of all orientations side by side.", "While one sign of carrier conducts, the coefficient depends on how the relaxation time changes with energy, and not on its length. The second set of values has scattering in proportion to the density of states, which in doped crystals missed measurements by more, nearly always falling short, and sometimes had the wrong sign.", "Doping only moves the Fermi level in the static crystal's bands, which is crude at 10²¹ per cm³. Phonon drag and polarons are left out, and whether the crystal can be so doped or so heated isn't calculated.", "The remaining notes are on the crystal's structure and ground state.", "r²SCAN puts Cu's and Ag's filled d levels too high, so such a compound's gap is typically 0.6 to 1.1 eV too narrow, and can close."], "caution": "Some of these results are doubtful; see the notes after them.", "structure": {"cell": {"a": 5.574, "c": 10.657}, "sites": [["Ag", "2a", 0, 0, 0], ["Cu", "2b", 0, 0, 0.5], ["Hg", "2c", 0, 0.5, 0.25], ["Si", "2d", 0, 0.5, 0.75], ["S", "8g", 0.197, 0.2662, 0.6277]], "relaxed_in": "r²SCAN", "starting_structure": "a calculated one from the Open Quantum Materials Database"}, "values": {"net_doping_per_cm3": [1e+18, 1e+19, 1e+20, 1e+21], "seebeck_coefficient_microvolt_per_K": {"300 K": [637, 442, 267, 128], "600 K": [556, 569, 376, 191], "900 K": [-226, 270, 414, 224]}, "seebeck_coefficient_with_scattering_by_density_of_states_microvolt_per_K": {"300 K": [457, 265, 113, 49], "600 K": [-527, 308, 246, 107], "900 K": [-309, -390, 66, 154]}, "seebeck_coefficient_by_axis_microvolt_per_K": {"a": {"300 K": [650, 455, 278, 128], "600 K": [554, 570, 377, 189], "900 K": [-237, 257, 410, 220]}, "c": {"300 K": [604, 409, 237, 129], "600 K": [562, 566, 374, 200], "900 K": [-187, 312, 424, 238]}}, "conductivity_over_relaxation_time_1e18_per_ohm_m_s": {"300 K": [0.02, 0.2, 1.9, 17], "600 K": [0.019, 0.16, 1.6, 14], "900 K": [0.25, 0.2, 1.3, 12]}, "conductivity_over_relaxation_time_by_axis_1e18_per_ohm_m_s": {"a": {"300 K": [0.022, 0.22, 2.1, 20], "600 K": [0.022, 0.18, 1.8, 17], "900 K": [0.29, 0.22, 1.5, 14]}, "c": {"300 K": [0.017, 0.17, 1.5, 11], "600 K": [0.014, 0.12, 1.1, 10], "900 K": [0.16, 0.14, 0.95, 8.9]}}, "undoped_seebeck_coefficient_microvolt_per_K": {"600 K": -372, "900 K": -262}, "undoped_seebeck_coefficient_with_scattering_by_density_of_states_microvolt_per_K": {"600 K": -469, "900 K": -292}, "undoped_seebeck_coefficient_by_axis_microvolt_per_K": {"a": {"600 K": -376, "900 K": -272}, "c": {"600 K": -360, "900 K": -227}}, "undoped_conductivity_over_relaxation_time_1e18_per_ohm_m_s": {"600 K": 0.021, "900 K": 0.28}, "undoped_conductivity_over_relaxation_time_by_axis_1e18_per_ohm_m_s": {"a": {"600 K": 0.024, "900 K": 0.33}, "c": {"600 K": 0.015, "900 K": 0.19}}, "undoped_carriers_of_each_sign_per_cm3": {"600 K": 1.5e+17, "900 K": 2.4e+18}, "fermi_level_below_the_valence_band_top_eV": {"300 K": [-0.1, -0.04, 0.03, 0.12], "600 K": [-0.3, -0.18, -0.06, 0.08], "900 K": [-0.44, -0.34, -0.17, 0.02]}, "conductivity_mass_in_electron_masses": {"300 K": [1.4, 1.4, 1.5, 1.6], "600 K": [1.8, 1.8, 1.8, 1.9], "900 K": [2.2, 2.2, 2.2, 2.4]}, "seebeck_mass_in_electron_masses": {"300 K": [3.0, 3.1, 3.6, 4.9], "600 K": [4.3, 4.3, 4.3, 4.5], "900 K": [4.0, 4.0, 4.0, 3.9]}, "highest_power_factor_over_relaxation_time_1e10_W_per_m_K2_s": {"300 K": 28, "600 K": 53, "900 K": 60}, "doping_at_that_power_factor_per_cm3": {"300 K": 1e+21, "600 K": 1e+21, "900 K": 1e+21}, "seebeck_coefficient_at_that_power_factor_microvolt_per_K": {"300 K": 128, "600 K": 191, "900 K": 224}, "gap_of_these_bands_eV": 0.59}, "ground_state": {"method": "r²SCAN", "program": "dft", "energy_above_hull_meV_per_atom": 7, "magnetic_order": "none"}, "notes_on_the_results": {"notes": ["The undoped crystal's own electrons and holes change the coefficient by 10 μV/K or more up to 10¹⁸ per cm³ at 600 K and up to 10¹⁹ at 900 K, and the second set's often at heavier doping and lower temperature too. Those values, of which some even have their sign reversed, hang on the gap, and on giving electrons and holes the same relaxation time. r²SCAN usually makes a gap too narrow. HSE06 gives these bands a gap of 1.45 eV.", "The bands have a gap of 0.59 eV, against a gap of 0.62 eV without spin–orbit coupling.", "Within 0.3 eV of their top, the valence bands have maxima at Γ (one valley), at Γ (one valley, 0.05 eV lower), at the zone-boundary point k = (0.5, 0.5, 0.5) (one valley, with one spin, 0.07 eV lower), at the zone-boundary point k = (0.5, 0.5, 0) (2 valleys, with one spin, 0.07 eV lower) and further off at other points. Here k is in the reciprocal axes of the conventional cell. Valleys with a barrier of under 15 meV between them count as one. Where the coupling parts the spins, a valley that is named for a point may lie beside it.", "The undoped values hang on the gap, and the coefficient above all on the assumption that electrons and holes have the same relaxation time. At 300 K the gap is too wide for the sums to give them.", "The highest power factor is sought among the dopings of 10¹⁷ to 10²¹ per cm³ that give the coefficient the carriers' own sign, and leave the Fermi level within 0.5 eV of the gap. At 300, 600 and 900 K it is still rising at one of those limits."]}, "run_times": {"this_property": ["r²SCAN+SOC single point with band energies, 4 runs (8 atoms, 128 k-points): from 11 s (bands at 3 k-points) to 41 s (bands at 183 k-points) on 16 vCPUs (AMD EPYC), summing to 86 s.", "BoltzTraP2, band interpolation and Boltzmann transport (8 atoms, 12 bands, 240 irreducible k-points): 20 s on 4 vCPUs (AMD EPYC).", "BoltzTraP2, band interpolation and search for valleys (8 atoms, 12 bands, 240 irreducible k-points): 16 s on 4 vCPUs (AMD EPYC).", "Together these used 25 vCPU-minutes."]}}